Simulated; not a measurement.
{"formula": "Er2UO6", "space_group": "Immm", "property": "effective masses", "method": {"name": "r²SCAN without spin–orbit coupling or phonons, as the bare bands' conductivity masses, averaged over each edge's carriers at 300 K", "program": "Our DFT code and BoltzTraP2 26.3.1"}, "notes": ["A carrier's mass is the harmonic mean over directions.", "The distance to the next band is the least at one k-point, among the states within 0.1 eV of the edge.", "Real 4f levels, which are left out, can lie within the gap, and then take the place of a band edge.", "Values are capped at 50 mₑ. A heavier mass is only rough, and the interpolation's noise can make it far too light.", "In reality an actinide's 5f bands are much changed by spin–orbit coupling and by correlation, which are left out, so the figures for any edge that is made of them are only a rough guide.", "Coordinates of k are in the reciprocal axes of the conventional cell.", "The remaining notes are on the crystal's structure and ground state.", "Er is calculated as trivalent, with its 4f electrons held in the core, so their moment and levels are left out. Its PAW file is pslibrary's, regenerated with an added f projector that was set by agreement with VASP.", "Where empty 5f levels set the gap, that in r²SCAN can be far narrower than a hybrid functional's, and we haven't tested it against measurement.", "With spin–orbit coupling a gap in r²SCAN is usually too narrow, so it needn't be nearer the real one than the gap without.", "The ground state's values with spin–orbit coupling are our DFT code's without it, plus the changes that VASP finds in r²SCAN, since our DFT code can't add it with our PAW files that hold 4f electrons in the core."], "caution": "Some of these results are doubtful; see the notes after them.", "values": {"electron_mass_mₑ": 3.5, "electron_masses_by_direction_mₑ": {"along a": 1.2, "along b": 22, "along c": "over 50"}, "electron_density_of_states_mass_mₑ": 9.7, "effective_density_of_conduction_states_at_300_K_per_cm3": 7.6e+20, "conduction_bottom_at": "zone-boundary point k = (0.5, 0, 0.5)", "distance_to_the_next_conduction_band_eV": 0.38, "hole_mass_mₑ": 1.4, "hole_masses_by_direction_mₑ": {"along a": 0.99, "along b": 1.7, "along c": 2.0}, "hole_density_of_states_mass_mₑ": 2.3, "effective_density_of_valence_states_at_300_K_per_cm3": 8.8e+19, "valence_top_at": "near k = (0.38, 0, 0)", "distance_to_the_next_valence_band_eV": 0.52}, "structure": {"cell": {"a": 3.787, "b": 5.271, "c": 10.965}, "sites": [["Er", "4i", 0, 0, 0.3329], ["U", "2a", 0, 0, 0], ["O", "4h", 0, 0.2642, 0.5], ["O", "8l", 0, 0.2428, 0.1578]], "relaxed_in": "r²SCAN", "starting_structure": "a calculated one from the Alexandria database"}, "ground_state": {"method": "r²SCAN", "program": "our DFT code", "energy_above_hull_meV_per_atom": 0, "magnetic_order_without_4f_moments": "none"}, "notes_on_the_results": {"notes": ["Electrons, whose edge lies at the zone-boundary point k = (0.5, 0, 0.5): 1.25 mₑ along a, 21.6 along b and 1600 along c, with a harmonic mean of 3.53. Their density-of-states mass, with all bands and valleys, is 9.73 mₑ. At the edge's own wavevector, the next band lies 0.53 eV higher. Among the states within 0.1 eV of the edge, that vertical distance falls to about 0.38 eV.", "The remaining notes are on the crystal's structure and ground state.", "The ground state's band edges weren't searched for again with spin–orbit coupling, so its gap with that may be too wide."], "on_the_method": {"known_error": "We have no test on bands as narrow as its electrons', whose masses depend strongly on the functional, and whose real carriers often hop as small polarons."}}, "run_times": {"this_property": ["Our DFT code, r²SCAN single point with band energies, 2 runs (9 atoms, 96 k-points): 6 s (bands at 1 k-point) and 13 s (bands at 93 k-points) on 4 vCPUs (Intel Xeon).", "Our DFT code, r²SCAN single point with band energies, 4 runs (9 atoms, 96 k-points): from 7 s (bands at 248 k-points) to 23 s (bands at 279 k-points) on 16 vCPUs (Intel Xeon), summing to 51 s.", "BoltzTraP2, band interpolation and Boltzmann transport (9 atoms, 4 bands, 584 irreducible k-points): 8 s on 4 vCPUs (AMD EPYC).", "Together these used 15 vCPU-minutes."]}}